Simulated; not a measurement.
{"formula": "CdSiP2", "space_group": "I-42d", "property": "the elastic constants, and the bulk, shear and Young's moduli", "method": {"name": "small strains, starting from the crystal as relaxed in LAK", "program": "VASP 6.6.1", "run_in": "LAK", "as_run": ["VASP strained the relaxed crystal, in LAK."], "in_general": "The cell is strained slightly along each independent direction, its atoms are relaxed, and the elastic constants are read from the stresses, in the ground state's own method and magnetic order. The moduli are Hill's means for a dense polycrystal at 0 K. They say how a perfect crystal gives at first, and nothing of when it yields or breaks. Our DFT code, VASP or ABINIT gives the forces and stresses, and our own scripts fit the constants to them. Outside our DFT code they also relax the atoms, and they correct VASP's stress for its cutoff."}, "notes": ["VASP strained the relaxed crystal, in LAK."], "structure": {"cell": {"a": 5.769, "c": 10.533}, "sites": [["Cd", "4a", 0, 0, 0], ["Si", "4b", 0, 0, 0.5], ["P", "8d", 0.3009, 0.25, 0.125]], "relaxed_in": "LAK", "starting_structure": "a calculated one from the Open Quantum Materials Database"}, "values": {"bulk_modulus_in_GPa": 81, "shear_modulus_in_GPa": 44, "Young's_modulus_in_GPa": 112}, "notes_on_the_results": {"notes": ["Elastic constants in GPa (atoms relaxed under strains of about 1%, x along a and y in the plane of a and b): C₁₁ = 128, C₁₂ = 55.5, C₁₃ = 63.5, C₃₃ = 109, C₄₄ = 59.5, C₆₆ = 54.8.", "A polycrystal, by Hill's mean: bulk modulus 80.9 GPa, shear modulus 44.2 GPa, Young's modulus 112 GPa, Poisson's ratio 0.27."]}, "run_times": {"this_calculation": ["The learned potential PET-OMat, finite-difference Hessian to precondition DFT's relaxation, 4 runs (8 atoms): 8 s each on 4 vCPUs (AMD EPYC), summing to 32 s.", "VASP, LAK relaxation in a fixed cell for the elastic constants, 4 runs (8 atoms, 5×5×5 k-mesh): from 2.0 min (3 steps) to 3.6 min (4 steps) on 16 vCPUs, summing to 11 min.", "Together these used 3.0 vCPU-hours."]}}